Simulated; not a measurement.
{"formula": "ZnGeN2", "space_group": "Pna2_1", "property": "point defect", "of": {"defect": "N on Ge's site"}, "method": {"name": "r²SCAN supercell at one k-point, searched from several starting structures in PBEsol, corrected for its size, and set against HSE06's band edges", "program": "VASP 6.6.1, with our DFT code for the band edges and the permittivity, and pydefect 0.10.1 for the correction", "known_error": "This sort of defect wasn't checked systematically, but donors' levels deeper than 0.1 eV were 0.4 eV from measured ones on average, and anion vacancies' 0.6 eV; formation energies were 0.5 eV off for Schottky and Frenkel pairs, nearly all in halides, and a like calculation of neutral oxygen vacancies was 0.8 eV off."}, "notes": ["Charges from +1 to −1 were calculated, in a supercell of 64 atoms whose images lie 9.9 Å apart. There, at one k-point, VASP relaxed eight defect structures with PBEsol, and then, with r²SCAN, the best at each charge that the defect held. A relaxation stops, often at its first step in the second functional, once it is predicted to gain under 4 meV more in the first or 8 meV in the second, and that gain is counted. One that runs out of steps may have up to 50 meV left. The size correction (after Kumagai and Oba) uses a static permittivity of 9.6 to 10.5 by axis.", "The remaining notes are on the crystal's structure and ground state.", "The gap in r²SCAN is typically 20 to 30% too narrow, by our tests."], "caution": "Some of these results are doubtful; see the notes after them.", "structure": {"cell": {"a": 5.447, "b": 6.425, "c": 5.187}, "sites": [["Zn", "4a", 0.0837, 0.1245, 0], ["Ge", "4a", 0.0766, 0.6254, 0.0009], ["N", "4a", 0.0661, 0.61, 0.3596], ["N", "4a", 0.0979, 0.1403, 0.393]], "relaxed_in": "r²SCAN", "starting_structure": "a measured one from the Crystallography Open Database"}, "values": {"host_band_gap_eV": 3.25, "stable_charges": null, "transition_levels": [{"charges": "+1/0", "above_valence_band_eV": 1.77, "below_conduction_band_eV": 1.48}, {"charges": "0/-1", "above_valence_band_eV": 2.54, "below_conduction_band_eV": 0.71}], "formation_energy_with_fermi_level_at_valence_band_top_eV": {"+1": 6.13, "0": 7.9, "-1": 10.44}, "formation_energy_with_fermi_level_in_mid_gap_eV": 7.75, "growth_for_these_energies": {"chemical_potentials_from_elements_at_0_K_eV": {"N": -0.67, "Ge": 0.0}, "in_equilibrium_with": ["elemental Ge", "elemental Zn"]}, "unpaired_electrons": {"+1": 0, "0": 1, "-1": 0}, "capture_of_a_carrier": {"charge_before": 0, "captures": "hole", "zero_phonon_line_eV": 1.77, "relaxation_energy_eV": 0.45, "mean_phonon_energy_meV": 53, "huang_rhys_factor": 8.3, "classical_barrier_to_nonradiative_capture_eV": 0.98, "emission_peak_if_radiative_eV": 1.32, "emission_width_at_300_K_eV": 0.41}}, "ground_state": {"method": "r²SCAN", "program": "our DFT code", "energy_above_hull_meV_per_atom": 0, "magnetic_order": "none"}, "notes_on_the_results": {"notes": ["Aligned by the mean electrostatic potential, HSE06's valence-band top lies 0.63 eV below r²SCAN's, and its conduction-band bottom 0.28 eV above r²SCAN's, whose gap is 2.34 eV with the supercell's settings. Unless it is said below, a deep level stays put while those edges move, so its depth changes by that edge's shift.", "At a charge of +1, it has 4 N at 1.50 to 1.55 Å, where Ge had 4 N at 1.86 Å. At a charge of 0, with one unpaired electron and 75% of the atoms' spin on two N, it has 3 N at 1.43 to 1.47 Å, where Ge had 4 N at 1.86 Å, and lies 0.3 Å off the site. At a charge of −1, it has 3 N at 1.46 to 1.54 Å, where Ge had 4 N at 1.86 Å, and one N atom has moved 0.8 Å away from the defect's site.", "By these energies the crystal can't form from N₂ at 1000 K and 1 bar (−1.03 eV for N), so the growth that needs the least of that gas is taken, whether or not it is the best.", "At a charge of 0 the defect can capture a hole from the valence-band top, which frees 1.77 eV. The atoms then move, by 3.2 amu^½ Å in mass-weighted distance, and give 0.45 eV to phonons, so the emission peaks at 1.32 eV. Of that relaxation, 0.13 eV is the correction for the cell's size, mostly for the ions' polarisation beyond it. The motion and its forces are only those within the cell. By the forces that set off that motion, the phonons' mean energy is 53 meV, and so the Huang–Rhys factor is 8.3. That makes the band 0.36 eV wide at half its height in the cold, and 0.41 eV at 300 K. The two states' parabolas cross 0.98 eV up, which is the classical barrier to capture without light. Any error in HSE06's gap passes into these energies. Stiff modes rule the phonons' mean energy, so the Huang–Rhys factor is a lower bound. In our tests in GaN, this method's emission peaks were 0.15 to 0.9 eV too low.", "A separate search, for the crystal's doping limits, found this defect lower, with a formation energy at the valence-band top of 13.46 eV at a charge of −2. So which charges are stable isn't settled, nor is any level or energy that this undercuts.", "These numbers aren't settled, and are only for information. The charges that came out stable are +1, 0 and −1.", "Only the nearest neighbours are listed, so longer bonds may be left out. HSE06 often makes so wide a gap too narrow, by a few tenths of an eV or, in the widest, by over 2 eV, so levels may lie further from one edge or both than is given, and one just inside the true gap may be missed. The edges' error also passes into the formation energies of charged states, and of those with a shallow or localised carrier."]}, "run_times": {"this_property": ["Our DFT code, r²SCAN single point (16 atoms, 54 k-points): 8 s on 4 vCPUs (AMD EPYC).", "Our DFT code, HSE06 single point (16 atoms, 54 k-points): 57 s on 16 vCPUs (Intel Xeon).", "Our DFT code, r²SCAN single point with band energies (16 atoms, 108 k-points, bands at 4 k-points): 30 s on 4 vCPUs (Intel Xeon).", "Our DFT code, r²SCAN DFPT Γ-point phonons, permittivity and Born charges with their ground state (16 atoms, 96 k-points, 800-point k-mesh for the field's response in a reduced basis): 14 min on 16 vCPUs (AMD EPYC).", "pydefect, finite-size charge corrections, 9 runs: 2 to 3 s each on 4 vCPUs (AMD EPYC), summing to 20 s.", "Its runs, timed or not, include those on the perfect crystal, and any on an element, but not those behind its hull of competing phases."]}}